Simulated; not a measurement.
{"formula": "CaLa2Pd3", "space_group": "P4/mmm", "property": "relaxed structure and formation energy", "method": {"name": "r²SCAN", "program": "dft", "known_error": "On alloys and other crystals with few anions or none in our tests, it missed measured formation enthalpies by 0.05 eV per atom and volumes by 1.5% on average. Its competing phases and elements may have used any of our builds. Put on one zero, their energies agreed within 0.13 meV per atom in nine of ten, but about one magnetic run in fifty ended in another state."}, "notes": ["A learned potential took the relaxation's first steps, and DFT finished it. No distortion of lower symmetry was looked for, except any that an order of spins or orbitals brings, so the crystal may be unstable against one.", "The hull is built from a list of measured and predicted phases of these elements, in the same method. Most of those were relaxed by a learned potential and then loosely by DFT, which in a few left the potential's cell as it was.", "In our tests the cohesive energies of 22 transition metals missed by 0.4 eV per atom on average, and a compound carries its elements' errors in proportion.", "The states at the Fermi level are averaged over about 0.1 eV.", "A label such as Pd1 counts that element's sites, in the structure's order.", "The formation energy is relative to fcc Ca, double hcp La and fcc Pd (ferromagnetic in r²SCAN, unlike the real metal; the moments lower that metal by about 10 meV per Pd atom).", "Our list of phases has no other structure of this formula, so none was compared."], "values": {"formation_energy_eV_per_atom": -0.748, "energy_above_hull_meV_per_atom": 58, "cohesive_energy_eV_per_atom": 4.46, "band_gap_eV": 0.0, "states_at_fermi_level_per_eV_per_atom": 0.55, "unenhanced_sommerfeld_coefficient_mJ_per_K2_per_mol_of_atoms": 1.31, "density_g_per_cm3": 7.41, "volume_Å3_per_atom": 23.8, "magnetic_order": "none", "dimensions_of_bonding": 3, "is_polar": false, "nearest_neighbours_Å": {"La–Pd": 3.09, "Ca–Pd": 3.15}, "neighbours": {"Ca": "8 Pd at 3.15 Å, 2 La at 3.56 Å and 4 Ca at 3.63 Å", "La": "8 Pd (4 at 3.09 and 4 at 3.17 Å), 1 Ca at 3.56 Å and 5 La (4 at 3.63 and 1 at 3.74 Å)", "Pd1": "8 La at 3.17 Å and 6 Pd (2 at 3.60 and 4 at 3.63 Å)", "Pd2": "4 La at 3.09 Å, 4 Ca at 3.15 Å and 6 Pd (1 at 3.60, 4 at 3.63 and 1 at 3.66 Å)"}, "lowest_mixture_of_other_formulas": [{"formula": "CaLaPd2", "space_group": "Amm2", "share_of_atoms": 0.667, "formation_energy_eV_per_atom": -0.787, "structure_is_from": "Alexandria"}, {"formula": "LaPd", "space_group": "Cmcm", "share_of_atoms": 0.333, "formation_energy_eV_per_atom": -0.844, "structure_is_from": "the Materials Project"}], "energy_above_that_mixture_meV_per_atom": 58}, "structure": {"cell": {"a": 3.627, "c": 10.854}, "sites": [["Ca", "1a", 0, 0, 0], ["La", "2g", 0, 0, 0.3279], ["Pd", "1d", 0.5, 0.5, 0.5], ["Pd", "2h", 0.5, 0.5, 0.1685]], "relaxed_in": "r²SCAN", "before_relaxation": {"source": "a calculated one from the Alexandria database", "space_group": "P4/mmm", "cell": {"a": 3.617, "c": 11.048}, "sites": [["Ca", "1a", 0, 0, 0], ["La", "2g", 0, 0, 0.3283], ["Pd", "1d", 0.5, 0.5, 0.5], ["Pd", "2h", 0.5, 0.5, 0.1699]]}}, "notes_on_the_results": {"notes": ["No lower state came from starting with parallel or opposed spins."]}, "run_times": {"relaxation_and_ground_state": ["The learned potential PET-MAD, first guess at the structure, which DFT may not use (6 atoms): 11 s on 4 vCPUs (AMD EPYC).", "r²SCAN single point, 11 runs: from 7 s (6 atoms, 256 k-points, light settings) to 37 s (12 atoms, 128 k-points, spin-polarised, light settings) on 4 vCPUs (AMD EPYC), summing to 3.4 min.", "r²SCAN relaxation (6 atoms, 256 k-points, 5 steps): 16 s on 4 vCPUs (AMD EPYC).", "r²SCAN relaxation (6 atoms, 588 k-points, 5 steps): 7 s on 16 vCPUs (AMD EPYC).", "r²SCAN single point with band energies (6 atoms, 324 k-points, bands at 156 k-points): 15 s on 4 vCPUs (AMD EPYC).", "Together these used 18 vCPU-minutes."]}}